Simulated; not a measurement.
{"material": "amorphous Mg₀.₉Er₀.₁O₁.₀₅ on Si", "family": "amorphous insulators on silicon, germanium and other cubic channels", "design": {"channel": "Si", "host": "Mg", "guest": "Er", "share": 0.1, "nitrogen": 0}, "what": "one periodic stack of amorphous Mg₀.₉Er₀.₁O₁.₀₅ and Si(001), with two interfaces", "formula": "Er6Mg58O83Si88", "method": "A stack is periodic, with two abrupt interfaces on Si(001), and has no native oxide, interlayer, hydrogen or fixed charge. The insulator has just enough extra anions to take the electrons of the faces' cut bonds. The insulator was melted and quenched between the faces by the learned potential PET-MAD, with every mass set to 25 u, under restraints that keep the channel whole, its back bonds free of anions, the anions apart and the film unpolarised. Then r²SCAN relaxed it for up to about eight steps at one k-point, with the channel's inner planes held, and lined up the two sides by the potentials at their atoms. The insulator's edges are medians over 6 cells of the glass alone, which PET-MAD quenched and r²SCAN relaxed. They are from PBE0 with 1/ε∞ of exact exchange, in one snapshot of PET-MAD's zero-point and 300 K vibrations. The channel's edges are HSE06's at r²SCAN's lattice, with the valence edge raised as spin–orbit coupling raises r²SCAN's. The code is our DFT code, but for the channel's lattice and spin–orbit shift and the glass's ε∞, which are VASP's.", "check_against_measurements": {"summary": "This method failed its check, against internal photoemission from one group on 12 channels and photoemission from seven groups on silicon. Between channels, a change in the insulator's conduction edge over the channel's valence edge was 0.68 eV off (root mean square), where 0.5 was allowed and predicting no change gives 0.70. A change of insulator was 0.69 eV off for electrons, against 0.64, and 0.87 for holes, against 0.92. Without silica, both were about twice as far off as predicting no change. Against internal photoemission, the conduction edges of insulators other than silica lay 0.5 eV too low on silicon, on average, and 0.5 eV too high on germanium. Barriers for holes were 0.7 eV too high on average, and Al₂O₃'s and HfO₂'s on silicon 0.9 to 2.3 eV too high. Nine of the alloy channels weren't compared, SiGe among them. The channel's gap, which the barrier for electrons subtracts, is unchecked, as are the density, the permittivity and the bonds.", "properties": {}}, "known_limit": "Where our DFT code holds a lanthanide's 4f shell in the core, it uses pslibrary's PAW files with an added f projector. That projector was set by agreement with VASP, so a repeat in VASP isn't wholly independent.", "caveats": ["The potential feels no long-range field, and it sets where the ions near the interface end up, and so the interface's dipole. Melting eight pairs again in r²SCAN moved their mean barriers by up to 0.7 eV, and the standard errors leave that out.", "A stack has a gap if r²SCAN gives it over 0.3 eV at its one k-point. The others are averaged in, and the mean is unsound if they are the majority.", "The learned potential treated Er as Y. DFT has Er with its 4f shell in the core, so the edges leave out any 4f levels.", "By our own rule, a cell is partly crystallised if its cations' strongest Bragg peak is over half a perfect crystal's. Glassy ones have 0.15 to 0.4 of it, and some lie between.", "The hybrid's gaps of these glasses can miss those of real films by about 2 eV either way. Silica's is 9.9 eV against a measured 8.9 (Afanas'ev and Stesmans, 2000)."], "against_photoemission": "This very pair wasn't compared. In the check's MgO on Si, the insulator's conduction edge over the channel's valence edge is 0.80 eV below one group's measured value, and the barrier for holes is 0.31 eV above what follows from that group's gap of the insulator. This design may miss by another amount.", "this_stack": {"electron_barrier_ev": 1.31, "hole_barrier_ev": 3.302, "r2scan_gap_at_one_k_point_ev": 1.252}, "mean_of_all_stacks": {"electron_barrier_ev": 1.345, "hole_barrier_ev": 3.266, "percent_with_a_gap": 100.0}, "partly_crystallised": false, "strongest_bragg_peak_of_the_cations": 0.228, "mean_atom_of_the_channel_faces": {"bonds_to_insulator_anions": 2.062, "bonds_to_insulator_cations": 0.25, "bonds_along_the_face": 0.0, "share_with_under_four_bonds": 0.0}, "largest_force_left_ev_angstrom": 0.096, "quench_ps": 13.8, "structure_from_learned_potential": {"lattice_angstrom": [[10.88, 0.0, 0.0], [0.0, 10.88, 0.0], [0.0, 0.0, 31.368]], "sites_fractional": [["Si", 0.0032, 0.9826, 0.4394], ["Si", 0.2681, 0.2706, 0.4363], ["Si", 0.0193, 0.529, 0.4333], ["Si", 0.2322, 0.7285, 0.4295], ["Si", 0.5027, 0.0227, 0.4298], ["Si", 0.7311, 0.2235, 0.4333], ["Si", 0.4782, 0.4886, 0.4356], ["Si", 0.7868, 0.7807, 0.4365], ["Si", 0.1229, 0.3764, 0.3931], ["Si", 0.368, 0.1332, 0.3877], ["Si", 0.1257, 0.8753, 0.3895], ["Si", 0.3767, 0.6229, 0.3888], ["Si", 0.6284, 0.3799, 0.3938], ["Si", 0.8844, 0.1208, 0.3941], ["Si", 0.6273, 0.8752, 0.3941], ["Si", 0.879, 0.6355, 0.3899], ["Si", 0.0006, 0.25, 0.3489], ["Si", 0.2489, 0.0008, 0.3464], ["Si", 0.0025, 0.753, 0.3453], ["Si", 0.2486, 0.4977, 0.3469], ["Si", 0.5032, 0.2565, 0.3471], ["Si", 0.7525, 0.0005, 0.3488], ["Si", 0.5042, 0.7516, 0.3482], ["Si", 0.7518, 0.5033, 0.3487], ["Si", 0.125, 0.125, 0.3035], ["Si", 0.375, 0.375, 0.3035], ["Si", 0.125, 0.625, 0.3035], ["Si", 0.375, 0.875, 0.3035], ["Si", 0.625, 0.125, 0.3035], ["Si", 0.875, 0.375, 0.3035], ["Si", 0.625, 0.625, 0.3035], ["Si", 0.875, 0.875, 0.3035], ["Si", 0.0, 0.0, 0.2601], ["Si", 0.25, 0.25, 0.2601], ["Si", 0.0, 0.5, 0.2601], ["Si", 0.25, 0.75, 0.2601], ["Si", 0.5, 0.0, 0.2601], ["Si", 0.75, 0.25, 0.2601], ["Si", 0.5, 0.5, 0.2601], ["Si", 0.75, 0.75, 0.2601], ["Si", 0.125, 0.375, 0.2168], ["Si", 0.375, 0.125, 0.2168], ["Si", 0.125, 0.875, 0.2168], ["Si", 0.375, 0.625, 0.2168], ["Si", 0.625, 0.375, 0.2168], ["Si", 0.875, 0.125, 0.2168], ["Si", 0.625, 0.875, 0.2168], ["Si", 0.875, 0.625, 0.2168], ["Si", 0.0, 0.25, 0.1734], ["Si", 0.25, 0.0, 0.1734], ["Si", 0.0, 0.75, 0.1734], ["Si", 0.25, 0.5, 0.1734], ["Si", 0.5, 0.25, 0.1734], ["Si", 0.75, 0.0, 0.1734], ["Si", 0.5, 0.75, 0.1734], ["Si", 0.75, 0.5, 0.1734], ["Si", 0.125, 0.125, 0.1301], ["Si", 0.375, 0.375, 0.1301], ["Si", 0.125, 0.625, 0.1301], ["Si", 0.375, 0.875, 0.1301], ["Si", 0.625, 0.125, 0.1301], ["Si", 0.875, 0.375, 0.1301], ["Si", 0.625, 0.625, 0.1301], ["Si", 0.875, 0.875, 0.1301], ["Si", 0.0077, 0.9915, 0.0857], ["Si", 0.2496, 0.2523, 0.0843], ["Si", 0.9961, 0.5053, 0.0827], ["Si", 0.2518, 0.7497, 0.0858], ["Si", 0.492, 0.0049, 0.0862], ["Si", 0.751, 0.2531, 0.0878], ["Si", 0.4994, 0.5008, 0.0875], ["Si", 0.7467, 0.7563, 0.0871], ["Si", 0.1254, 0.3779, 0.0382], ["Si", 0.3811, 0.1336, 0.0386], ["Si", 0.1363, 0.8693, 0.0381], ["Si", 0.3793, 0.6274, 0.043], ["Si", 0.6208, 0.3731, 0.0447], ["Si", 0.8822, 0.1275, 0.0478], ["Si", 0.6215, 0.8849, 0.0446], ["Si", 0.8707, 0.6448, 0.0401], ["Si", 0.0205, 0.2199, 0.9991], ["Si", 0.2448, 0.02, 0.9955], ["Si", 0.0067, 0.7561, 0.9897], ["Si", 0.2837, 0.4795, 0.9994], ["Si", 0.5085, 0.2605, 0.992], ["Si", 0.7288, 0.0376, 0.0064], ["Si", 0.5258, 0.7358, 0.0012], ["Si", 0.727, 0.5159, 0.0045], ["O", 0.949, 0.9336, 0.5945], ["Mg", 0.9915, 0.3754, 0.6828], ["Er", 0.3387, 0.2901, 0.8263], ["O", 0.7571, 0.5054, 0.8298], ["Er", 0.3206, 0.6994, 0.5381], ["Mg", 0.0538, 0.3068, 0.9029], ["O", 0.9202, 0.2287, 0.6542], ["O", 0.7652, 0.7568, 0.5683], ["Mg", 0.815, 0.3351, 0.8425], ["O", 0.693, 0.6306, 0.6569], ["O", 0.7624, 0.689, 0.9081], ["O", 0.5785, 0.1134, 0.7035], ["O", 0.1577, 0.7064, 0.8748], ["O", 0.7388, 0.2268, 0.8842], ["Mg", 0.0761, 0.4421, 0.8335], ["Mg", 0.5956, 0.752, 0.6842], ["Mg", 0.7685, 0.8725, 0.9171], ["O", 0.2782, 0.9021, 0.5526], ["Mg", 0.7988, 0.674, 0.8461], ["Mg", 0.8571, 0.3719, 0.5105], ["O", 0.892, 0.8836, 0.4518], ["O", 0.7775, 0.3079, 0.7793], ["Mg", 0.0921, 0.4764, 0.5305], ["O", 0.6288, 0.9711, 0.8906], ["O", 0.4424, 0.0717, 0.6154], ["O", 0.2859, 0.201, 0.6816], ["Mg", 0.2762, 0.0817, 0.6369], ["Mg", 0.8159, 0.1425, 0.7739], ["Mg", 0.5876, 0.9938, 0.749], ["O", 0.4799, 0.538, 0.8884], ["Mg", 0.9046, 0.0577, 0.6363], ["O", 0.2836, 0.7882, 0.4731], ["O", 0.4053, 0.1056, 0.8647], ["O", 0.5218, 0.2767, 0.9383], ["O", 0.993, 0.6916, 0.6455], ["Mg", 0.576, 0.4934, 0.8362], ["Mg", 0.7653, 0.0613, 0.8618], ["Mg", 0.2713, 0.9588, 0.4926], ["Mg", 0.8593, 0.6339, 0.5237], ["Mg", 0.614, 0.6986, 0.5999], ["O", 0.2742, 0.6597, 0.6084], ["O", 0.6755, 0.8442, 0.7285], ["Mg", 0.0621, 0.5781, 0.7334], ["O", 0.009, 0.4788, 0.8936], ["Mg", 0.5991, 0.466, 0.6522], ["O", 0.021, 0.6229, 0.9666], ["O", 0.7298, 0.0486, 0.631], ["Mg", 0.925, 0.7547, 0.5943], ["O", 0.7432, 0.4983, 0.531], ["O", 0.9043, 0.5, 0.7125], ["O", 0.1184, 0.1071, 0.9804], ["O", 0.6158, 0.1229, 0.4413], ["O", 0.4944, 0.5397, 0.4837], ["Mg", 0.1086, 0.1718, 0.5241], ["O", 0.0177, 0.6275, 0.5576], ["Mg", 0.7563, 0.9423, 0.5758], ["Mg", 0.5779, 0.9024, 0.8349], ["O", 0.9506, 0.0379, 0.7796], ["O", 0.2095, 0.6797, 0.7116], ["O", 0.5044, 0.7545, 0.5469], ["O", 0.3851, 0.3701, 0.9896], ["O", 0.2403, 0.2385, 0.4866], ["O", 0.5377, 0.3174, 0.8294], ["Mg", 0.8829, 0.5606, 0.9291], ["Mg", 0.3681, 0.5067, 0.6045], ["O", 0.3145, 0.9971, 0.9499], ["Mg", 0.6153, 0.6408, 0.5143], ["Mg", 0.4616, 0.924, 0.9159], ["Mg", 0.3818, 0.4023, 0.9235], ["O", 0.1003, 0.4162, 0.6304], ["O", 0.5029, 0.7823, 0.9526], ["O", 0.2233, 0.1486, 0.7925], ["O", 0.775, 0.4473, 0.9607], ["Mg", 0.4654, 0.9274, 0.5715], ["Mg", 0.0325, 0.2723, 0.6019], ["O", 0.4226, 0.8364, 0.8625], ["O", 0.4495, 0.7006, 0.7141], ["O", 0.4542, 0.9015, 0.7759], ["O", 0.5367, 0.5361, 0.5927], ["Mg", 0.75, 0.269, 0.9446], ["O", 0.7974, 0.9718, 0.9676], ["Mg", 0.5959, 0.3159, 0.765], ["Mg", 0.566, 0.1721, 0.5878], ["Mg", 0.0383, 0.8635, 0.8812], ["O", 0.7631, 0.2479, 0.4826], ["Mg", 0.8553, 0.6513, 0.6843], ["O", 0.6224, 0.3573, 0.7032], ["O", 0.514, 0.8316, 0.6354], ["Mg", 0.9564, 0.0285, 0.9442], ["O", 0.4753, 0.5883, 0.7925], ["Mg", 0.3224, 0.7917, 0.7457], ["O", 0.4025, 0.3203, 0.7529], ["Mg", 0.262, 0.1128, 0.9041], ["O", 0.133, 0.6234, 0.446], ["O", 0.0051, 0.8516, 0.9496], ["O", 0.0886, 0.0264, 0.4803], ["O", 0.2411, 0.292, 0.8962], ["O", 0.2521, 0.4731, 0.8202], ["Er", 0.3559, 0.5188, 0.7365], ["O", 0.6152, 0.027, 0.551], ["O", 0.6828, 0.77, 0.8133], ["Mg", 0.1055, 0.5907, 0.6133], ["O", 0.5165, 0.2772, 0.5365], ["O", 0.1566, 0.4042, 0.7201], ["Mg", 0.562, 0.7363, 0.7687], ["Mg", 0.1297, 0.5914, 0.9195], ["Mg", 0.236, 0.365, 0.6653], ["O", 0.2734, 0.4852, 0.5444], ["O", 0.897, 0.9804, 0.8884], ["O", 0.2338, 0.7811, 0.7978], ["Mg", 0.581, 0.135, 0.5041], ["O", 0.6193, 0.6162, 0.987], ["Mg", 0.6242, 0.4064, 0.5636], ["O", 0.6528, 0.1578, 0.9871], ["O", 0.967, 0.4928, 0.4805], ["Mg", 0.8492, 0.4742, 0.7717], ["O", 0.1477, 0.013, 0.8676], ["Er", 0.3033, 0.9631, 0.8239], ["O", 0.0065, 0.3142, 0.5415], ["O", 0.0065, 0.551, 0.7921], ["Mg", 0.3381, 0.769, 0.6524], ["O", 0.9952, 0.2761, 0.8427], ["O", 0.2648, 0.5251, 0.9504], ["Er", 0.8476, 0.8615, 0.775], ["Mg", 0.5584, 0.1973, 0.8806], ["O", 0.6936, 0.0341, 0.8005], ["O", 0.1404, 0.1273, 0.589], ["Mg", 0.5683, 0.0017, 0.6537], ["O", 0.4395, 0.0155, 0.4767], ["Mg", 0.0593, 0.1148, 0.8222], ["O", 0.3789, 0.3739, 0.4463], ["O", 0.937, 0.785, 0.8326], ["Mg", 0.5905, 0.6415, 0.9228], ["Mg", 0.7192, 0.2283, 0.6654], ["Er", 0.3414, 0.6533, 0.8472], ["O", 0.6458, 0.311, 0.6164], ["Mg", 0.4637, 0.2611, 0.6932], ["Mg", 0.0816, 0.6994, 0.8161], ["O", 0.2045, 0.908, 0.651], ["O", 0.7474, 0.7077, 0.4786], ["Mg", 0.2352, 0.2404, 0.7395], ["O", 0.9494, 0.232, 0.9517], ["Mg", 0.3769, 0.3673, 0.5127], ["Mg", 0.1332, 0.9431, 0.5899], ["O", 0.9551, 0.7577, 0.7276], ["O", 0.3962, 0.4405, 0.6645], ["Mg", 0.0863, 0.795, 0.6849]]}, "structure_after_r2scan": {"lattice_angstrom": [[10.88, 0.0, 0.0], [0.0, 10.88, 0.0], [0.0, 0.0, 31.368]], "sites_fractional": [["Si", 0.002, 0.9759, 0.4394], ["Si", 0.265, 0.2658, 0.4355], ["Si", 0.017, 0.5235, 0.4331], ["Si", 0.2313, 0.7205, 0.4304], ["Si", 0.5003, 0.0174, 0.4298], ["Si", 0.7289, 0.2178, 0.4335], ["Si", 0.4765, 0.4809, 0.4342], ["Si", 0.7861, 0.7759, 0.4365], ["Si", 0.1203, 0.3724, 0.3927], ["Si", 0.3661, 0.1281, 0.3878], ["Si", 0.1265, 0.87, 0.3902], ["Si", 0.376, 0.6191, 0.3888], ["Si", 0.6291, 0.3755, 0.3936], ["Si", 0.8837, 0.1168, 0.3947], ["Si", 0.6261, 0.871, 0.3947], ["Si", 0.8779, 0.6322, 0.3901], ["Si", 0.998, 0.2469, 0.3484], ["Si", 0.2468, 0.9977, 0.3462], ["Si", 0.0013, 0.7508, 0.3454], ["Si", 0.2468, 0.4954, 0.3468], ["Si", 0.5012, 0.2537, 0.3472], ["Si", 0.7508, 0.9978, 0.349], ["Si", 0.5028, 0.7496, 0.348], ["Si", 0.7507, 0.5014, 0.3483], ["Si", 0.125, 0.125, 0.3035], ["Si", 0.375, 0.375, 0.3035], ["Si", 0.125, 0.625, 0.3035], ["Si", 0.375, 0.875, 0.3035], ["Si", 0.625, 0.125, 0.3035], ["Si", 0.875, 0.375, 0.3035], ["Si", 0.625, 0.625, 0.3035], ["Si", 0.875, 0.875, 0.3035], ["Si", 0.0, 0.0, 0.2601], ["Si", 0.25, 0.25, 0.2601], ["Si", 0.0, 0.5, 0.2601], ["Si", 0.25, 0.75, 0.2601], ["Si", 0.5, 0.0, 0.2601], ["Si", 0.75, 0.25, 0.2601], ["Si", 0.5, 0.5, 0.2601], ["Si", 0.75, 0.75, 0.2601], ["Si", 0.125, 0.375, 0.2168], ["Si", 0.375, 0.125, 0.2168], ["Si", 0.125, 0.875, 0.2168], ["Si", 0.375, 0.625, 0.2168], ["Si", 0.625, 0.375, 0.2168], ["Si", 0.875, 0.125, 0.2168], ["Si", 0.625, 0.875, 0.2168], ["Si", 0.875, 0.625, 0.2168], ["Si", 0.0, 0.25, 0.1734], ["Si", 0.25, 0.0, 0.1734], ["Si", 0.0, 0.75, 0.1734], ["Si", 0.25, 0.5, 0.1734], ["Si", 0.5, 0.25, 0.1734], ["Si", 0.75, 0.0, 0.1734], ["Si", 0.5, 0.75, 0.1734], ["Si", 0.75, 0.5, 0.1734], ["Si", 0.125, 0.125, 0.1301], ["Si", 0.375, 0.375, 0.1301], ["Si", 0.125, 0.625, 0.1301], ["Si", 0.375, 0.875, 0.1301], ["Si", 0.625, 0.125, 0.1301], ["Si", 0.875, 0.375, 0.1301], ["Si", 0.625, 0.625, 0.1301], ["Si", 0.875, 0.875, 0.1301], ["Si", 0.0081, 0.9907, 0.0858], ["Si", 0.2491, 0.2522, 0.0843], ["Si", 0.9953, 0.5055, 0.0827], ["Si", 0.2514, 0.7495, 0.086], ["Si", 0.4918, 0.0042, 0.0864], ["Si", 0.7511, 0.2522, 0.0879], ["Si", 0.4992, 0.5006, 0.0875], ["Si", 0.7472, 0.7546, 0.0872], ["Si", 0.1226, 0.3765, 0.038], ["Si", 0.3797, 0.1327, 0.039], ["Si", 0.1351, 0.8672, 0.0379], ["Si", 0.3767, 0.6257, 0.0431], ["Si", 0.6194, 0.3707, 0.0451], ["Si", 0.8796, 0.1236, 0.0479], ["Si", 0.6197, 0.8815, 0.045], ["Si", 0.869, 0.6424, 0.0396], ["Si", 0.0174, 0.216, 0.9994], ["Si", 0.2434, 0.0189, 0.9962], ["Si", 0.0048, 0.7535, 0.9898], ["Si", 0.2824, 0.4764, 0.9997], ["Si", 0.5065, 0.2586, 0.9927], ["Si", 0.7256, 0.0337, 0.0067], ["Si", 0.5237, 0.7325, 0.0015], ["Si", 0.724, 0.5134, 0.0047], ["O", 0.9507, 0.9202, 0.5957], ["Mg", 0.9853, 0.3614, 0.6822], ["Er", 0.3313, 0.2857, 0.8261], ["O", 0.7467, 0.5027, 0.829], ["Er", 0.3203, 0.6885, 0.539], ["Mg", 0.0496, 0.3006, 0.9035], ["O", 0.9162, 0.2141, 0.6543], ["O", 0.767, 0.7461, 0.5689], ["Mg", 0.8093, 0.3327, 0.8432], ["O", 0.6957, 0.6193, 0.6575], ["O", 0.7575, 0.6856, 0.9077], ["O", 0.5772, 0.1052, 0.7021], ["O", 0.1495, 0.6985, 0.8733], ["O", 0.7323, 0.2227, 0.884], ["Mg", 0.071, 0.4379, 0.8354], ["Mg", 0.5963, 0.7423, 0.6829], ["Mg", 0.7615, 0.8691, 0.9167], ["O", 0.2785, 0.887, 0.5536], ["Mg", 0.7921, 0.6706, 0.8455], ["Mg", 0.8551, 0.3638, 0.5103], ["O", 0.8904, 0.8787, 0.4528], ["O", 0.7696, 0.3027, 0.7807], ["Mg", 0.0917, 0.4657, 0.5298], ["O", 0.6231, 0.9664, 0.8899], ["O", 0.4414, 0.0563, 0.6148], ["O", 0.2876, 0.1865, 0.6821], ["Mg", 0.2767, 0.0675, 0.6374], ["Mg", 0.8079, 0.1384, 0.7732], ["Mg", 0.5811, 0.9877, 0.7483], ["O", 0.4715, 0.5412, 0.8875], ["Mg", 0.9039, 0.0425, 0.6375], ["O", 0.2828, 0.7748, 0.475], ["O", 0.3999, 0.1024, 0.8633], ["O", 0.52, 0.274, 0.9388], ["O", 0.9964, 0.6765, 0.6465], ["Mg", 0.5646, 0.4948, 0.8351], ["Mg", 0.7597, 0.0573, 0.8612], ["Mg", 0.2709, 0.9456, 0.4933], ["Mg", 0.8576, 0.6254, 0.5242], ["Mg", 0.6168, 0.6845, 0.5989], ["O", 0.2744, 0.6496, 0.6088], ["O", 0.6682, 0.8385, 0.7278], ["Mg", 0.0648, 0.5435, 0.736], ["O", 0.0026, 0.4724, 0.8948], ["Mg", 0.6019, 0.4553, 0.6527], ["O", 0.0183, 0.6215, 0.9659], ["O", 0.7302, 0.0337, 0.6315], ["Mg", 0.9263, 0.7414, 0.5956], ["O", 0.7405, 0.4896, 0.5317], ["O", 0.9024, 0.4875, 0.7131], ["O", 0.1175, 0.1058, 0.9815], ["O", 0.6122, 0.119, 0.4411], ["O", 0.4921, 0.5288, 0.483], ["Mg", 0.1082, 0.1627, 0.5236], ["O", 0.0169, 0.6154, 0.558], ["Mg", 0.7565, 0.9304, 0.5759], ["Mg", 0.5703, 0.898, 0.8344], ["O", 0.9414, 0.0329, 0.7801], ["O", 0.2025, 0.6531, 0.7187], ["O", 0.5039, 0.7397, 0.5465], ["O", 0.3847, 0.3684, 0.9898], ["O", 0.2355, 0.2374, 0.486], ["O", 0.5275, 0.318, 0.8303], ["Mg", 0.8786, 0.5583, 0.9296], ["Mg", 0.3668, 0.4963, 0.6051], ["O", 0.3122, 0.9965, 0.9503], ["Mg", 0.6136, 0.6302, 0.5119], ["Mg", 0.4561, 0.9197, 0.9156], ["Mg", 0.3772, 0.4001, 0.9228], ["O", 0.0969, 0.4018, 0.6304], ["O", 0.5007, 0.7807, 0.953], ["O", 0.2193, 0.1418, 0.7933], ["O", 0.7706, 0.4442, 0.9607], ["Mg", 0.469, 0.9141, 0.5704], ["Mg", 0.0294, 0.2583, 0.6016], ["O", 0.4138, 0.833, 0.8622], ["O", 0.4401, 0.6977, 0.7092], ["O", 0.4473, 0.8956, 0.7753], ["O", 0.5359, 0.5232, 0.595], ["Mg", 0.7435, 0.266, 0.9445], ["O", 0.7915, 0.9684, 0.9671], ["Mg", 0.5886, 0.3131, 0.7668], ["Mg", 0.5603, 0.1612, 0.5872], ["Mg", 0.0332, 0.8585, 0.8799], ["O", 0.7584, 0.2389, 0.4835], ["Mg", 0.8578, 0.6415, 0.6855], ["O", 0.6162, 0.3509, 0.7046], ["O", 0.5207, 0.8207, 0.6328], ["Mg", 0.951, 0.0238, 0.9439], ["O", 0.4625, 0.5898, 0.7896], ["Mg", 0.317, 0.7802, 0.7463], ["O", 0.3962, 0.3146, 0.7535], ["Mg", 0.2579, 0.1074, 0.9032], ["O", 0.1307, 0.6166, 0.4466], ["O", 0.0042, 0.8503, 0.9501], ["O", 0.0875, 0.0173, 0.4809], ["O", 0.2372, 0.2864, 0.8964], ["O", 0.247, 0.4672, 0.8242], ["Er", 0.3561, 0.5134, 0.7319], ["O", 0.6174, 0.0184, 0.5505], ["O", 0.6764, 0.7666, 0.8125], ["Mg", 0.106, 0.5765, 0.613], ["O", 0.5129, 0.2686, 0.5367], ["O", 0.1479, 0.3821, 0.7198], ["Mg", 0.5569, 0.7345, 0.7677], ["Mg", 0.1265, 0.5854, 0.9191], ["Mg", 0.2309, 0.3475, 0.6652], ["O", 0.2731, 0.4777, 0.5445], ["O", 0.8917, 0.9755, 0.888], ["O", 0.2268, 0.7825, 0.7983], ["Mg", 0.5846, 0.1297, 0.504], ["O", 0.6152, 0.612, 0.9869], ["Mg", 0.6215, 0.3961, 0.5642], ["O", 0.6487, 0.1543, 0.9879], ["O", 0.9643, 0.4841, 0.4801], ["Mg", 0.8404, 0.4686, 0.7718], ["O", 0.1446, 0.0057, 0.8669], ["Er", 0.2983, 0.9598, 0.823], ["O", 0.004, 0.3034, 0.5416], ["O", 0.9987, 0.5411, 0.7932], ["Mg", 0.3468, 0.7636, 0.6499], ["O", 0.9897, 0.2703, 0.8435], ["O", 0.262, 0.5219, 0.9507], ["Er", 0.8403, 0.858, 0.7744], ["Mg", 0.5517, 0.1953, 0.8801], ["O", 0.6854, 0.0305, 0.7997], ["O", 0.1405, 0.1145, 0.5895], ["Mg", 0.5685, 0.9897, 0.6532], ["O", 0.4373, 0.007, 0.4769], ["Mg", 0.0535, 0.1092, 0.8221], ["O", 0.3779, 0.3666, 0.4449], ["O", 0.9296, 0.7813, 0.8307], ["Mg", 0.5844, 0.6401, 0.9222], ["Mg", 0.7141, 0.2128, 0.6654], ["Er", 0.3311, 0.6522, 0.8458], ["O", 0.6415, 0.2975, 0.617], ["Mg", 0.461, 0.2523, 0.6942], ["Mg", 0.0735, 0.6962, 0.8132], ["O", 0.2076, 0.8919, 0.6532], ["O", 0.7477, 0.7007, 0.4786], ["Mg", 0.2334, 0.2277, 0.7396], ["O", 0.9453, 0.2258, 0.9521], ["Mg", 0.3775, 0.3631, 0.5113], ["Mg", 0.1339, 0.9292, 0.5908], ["O", 0.9449, 0.7592, 0.7273], ["O", 0.3876, 0.4311, 0.6653], ["Mg", 0.0876, 0.7749, 0.6876]]}, "definitions": "The barrier for holes is the channel's valence edge less the insulator's, and that for electrons is the insulator's conduction edge less the channel's. By our own rule, the glass's valence edge passes over one filled level for every 20 anions, which in oxides usually puts it 0.2 to 0.7 eV under the highest, and with nitrogen can put it further. Its conduction edge passes over up to as many empty levels that are spread over fewer than ten atoms.", "run_times": ["r²SCAN and HSE06 on the channel's crystal in our DFT code (8 atoms): 26 s on 16 vCPUs (Intel Xeon).", "melt, quench and vibrations of the glass with PET-MAD, 6 runs (127 atoms): 2,416 to 4,914 s each on 4 vCPUs (AMD EPYC).", "r²SCAN relaxation of the glass in our DFT code, 6 runs (127 atoms): 171 to 500 s each on 16 vCPUs (AMD EPYC, Intel Xeon).", "levels of the glass in our DFT code, once with HSE06 and twice with dielectric-dependent PBE0, 6 runs (127 atoms): 329 to 1,251 s each on 16 vCPUs (AMD EPYC, Intel Xeon).", "melt and quench of the insulator on the channel with PET-MAD, 10 runs (235 atoms): 672 to 1,534 s each on 16 vCPUs (AMD EPYC, Intel Xeon).", "r²SCAN relaxation of the stack in our DFT code, 10 runs (235 atoms): 161 to 289 s each on 16 vCPUs (AMD EPYC, Intel Xeon)."]}